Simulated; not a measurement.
{"material": "amorphous Sb₂₄Ga₁₉Se₅₀S₇", "family": "selector and phase-change alloys", "design": {"base": "Se", "second": "Ga", "second_percent": 19, "third": "Sb", "third_percent": 24, "fourth": "S", "fourth_percent": 7}, "nominal_atomic_percent": {"Ga": 19.0, "S": 7.0, "Sb": 24.0, "Se": 50.0}, "method": "One cell of this glass, which learned potentials quenched from the melt and DFT then relaxed. One cell's values scatter about the glass's. The melts were cooled under a load, which was chosen to bring six trial glasses near their measured densities. So fast a quench leaves more disorder than a real glass has, and the composition may really crystallise or unmix. VASP then calculated the cells in r²SCAN+rVV10 at one k-point, without spin. A cell counts as relaxed if no force is over 0.15 eV/Å. A learned potential proposes how the ions follow a strain or a field, and directions in which it slides are pinned. That can leave one cell's modulus a fifth too high. The moduli are Voigt's averages, an upper bound. Neighbours are counted within 0.4 Å of the sum of their covalent radii but not across four-membered rings, and their means are over the atoms. The mean bond length averages each kind of bond's median. The formation energy is from the elements' crystals and molecules, whose runs had their own cutoff and k-meshes, with no correction. The electrons' responses are plain r²SCAN's. The spectrum is of independent electrons on a finer mesh, with the empty bands raised by HSE06's shift. Tauc's line is fitted where α is 100,000 to 400,000 per cm. The index is at 1550 nm, from that spectrum alone. The index leaves out the defects' absorption, below the Tauc gap or under 0.25 eV in r²SCAN. A nearly gapless cell's index can be a fifth from the others'.", "check_against_measurements": {"summary": "Against measurements on chalcogenide films and glasses, this method's mean error, and its root-mean-square error in a change, were: density 3% low and 4% (32 cases, and 1 with no value); Young's modulus 14% low and 20% (32 cases); index 7% high and 11% (18 cases); dielectric constant κ 4% high and 24% (8 cases, and 2 with no value); Tauc gap 22% low and 29% (27 cases). Over amorphous materials of all sorts, they were 1% high and 2% for 50 bond lengths, and 1% high and 13% for 53 coordination numbers. Between like materials the Tauc gap did no better than predicting no change. There were too few cases to judge dielectric constant κ. No formation energy or thermal conductivity was compared.", "properties": {"density": {"bar": "met", "least_change_taken_as_resolved": "10%"}, "Young's modulus": {"bar": "missed, with an error in a change of 20%, against a bar of 13% and 44% for predicting no change", "least_change_taken_as_resolved": "22%"}, "refractive index": {"bar": "missed, with an error in a change of 11%, against a bar of 3.5% and 22% for predicting no change", "least_change_taken_as_resolved": "13%"}, "mean bond length": {"bar": "missed, with an error in a change of 2.7% among films, against a bar of 2% and 22% for predicting no change", "least_change_taken_as_resolved": "4%"}, "mean coordination number": {"bar": "missed, with an error in a change of 13% (15% among films), against a bar of 10% and 69% for predicting no change", "least_change_taken_as_resolved": "17%"}}, "failed": {"Tauc gap, between like materials": "an error in a change of 29%, against a bar of 9% and 24% for predicting no change"}}, "atoms_in_the_cell": {"Ga": 19, "S": 7, "Sb": 25, "Se": 51}, "density_g_per_cm3": 4.974, "youngs_modulus_gpa": 25.832, "mean_coordination": 2.863, "mean_bond_length_angstrom": 2.526, "formation_energy_ev_per_atom": -0.386, "static_dielectric_constant": 21.127, "refractive_index": 3.033, "tauc_gap_ev": 1.418, "bulk_modulus_gpa": 20.99, "shear_modulus_gpa": 9.974, "electronic_dielectric_constant": 9.559, "hse06_gap_between_levels_at_gamma_ev": 0.985, "failures": [], "structure_from_the_learned_potential": {"cubic_cell_side_angstrom": 14.148, "positions_angstrom": {"Ga": [[1.958, 5.693, 13.864], [8.677, 1.988, 13.441], [10.864, 3.76, 4.72], [8.791, 1.737, 7.288], [0.026, 8.358, 11.717], [6.398, 13.82, 11.298], [1.694, 9.379, 8.357], [11.294, 14.045, 9.618], [13.197, 11.964, 13.004], [6.172, 10.228, 12.592], [12.659, 10.918, 9.628], [11.973, 11.392, 2.347], [0.839, 13.74, 9.69], [4.297, 11.3, 9.834], [12.702, 7.1, 8.942], [11.29, 3.135, 8.522], [13.914, 8.428, 0.872], [7.074, 7.268, 10.049], [3.067, 13.01, 12.919]], "S": [[5.241, 6.371, 11.073], [9.029, 3.625, 8.719], [10.116, 0.307, 13.964], [2.521, 12.385, 8.797], [12.939, 9.59, 13.213], [9.742, 7.719, 13.987], [0.575, 10.116, 10.312]], "Sb": [[0.63, 3.84, 3.425], [9.279, 11.768, 4.925], [4.268, 1.431, 3.983], [6.549, 3.856, 11.441], [11.832, 0.904, 2.02], [8.295, 13.211, 0.944], [1.693, 10.028, 3.135], [11.162, 4.486, 1.098], [4.081, 5.458, 9.073], [13.968, 8.129, 5.699], [2.811, 1.528, 1.488], [9.87, 7.792, 3.157], [6.553, 3.174, 4.135], [9.498, 5.875, 7.518], [7.491, 6.751, 13.772], [0.33, 1.63, 6.527], [5.011, 6.715, 2.831], [4.391, 10.185, 5.586], [8.311, 10.201, 2.657], [5.892, 13.238, 3.478], [4.721, 2.588, 13.575], [8.039, 9.255, 6.995], [3.628, 0.134, 7.572], [1.561, 5.071, 10.505], [10.206, 8.383, 11.596]], "Se": [[11.443, 9.158, 8.575], [11.351, 12.104, 11.375], [1.737, 3.683, 5.817], [1.848, 13.837, 5.734], [9.57, 4.136, 13.204], [6.844, 1.629, 0.796], [10.212, 8.482, 5.707], [6.857, 6.935, 7.663], [8.919, 5.084, 5.134], [13.573, 12.682, 1.097], [6.139, 12.656, 9.254], [5.581, 12.495, 6.009], [2.193, 7.304, 11.935], [7.941, 1.511, 11.151], [1.854, 7.597, 4.2], [11.746, 12.367, 4.492], [0.867, 7.103, 8.047], [4.211, 0.62, 11.734], [9.905, 2.759, 2.691], [13.934, 6.075, 0.601], [3.245, 13.164, 1.108], [12.57, 9.064, 2.822], [8.418, 14.067, 3.985], [9.159, 6.228, 10.644], [7.5, 6.028, 2.142], [9.281, 13.762, 8.371], [12.302, 5.12, 7.596], [1.695, 1.718, 8.976], [10.089, 11.125, 0.866], [5.123, 3.117, 9.472], [7.576, 12.232, 12.671], [6.014, 8.814, 0.299], [4.013, 5.169, 0.921], [1.987, 9.239, 0.737], [2.041, 3.588, 12.6], [12.932, 2.67, 0.466], [4.04, 9.171, 8.765], [6.557, 1.989, 6.465], [13.122, 12.943, 8.328], [12.618, 5.192, 3.974], [4.211, 10.505, 3.03], [7.493, 9.513, 10.688], [3.786, 10.811, 12.143], [11.04, 1.93, 6.287], [12.531, 6.661, 11.295], [12.142, 1.972, 10.372], [6.608, 8.963, 4.864], [4.974, 5.138, 4.863], [13.94, 1.405, 3.704], [0.763, 13.528, 12.112], [0.716, 10.452, 6.449]]}}, "structure_relaxed_by_dft": {"cubic_cell_side_angstrom": 14.224, "positions_angstrom": {"Ga": [[1.838, 5.634, 13.878], [8.723, 1.989, 13.498], [10.891, 3.791, 4.723], [8.845, 1.842, 7.387], [14.214, 8.455, 11.81], [6.495, 13.77, 11.384], [1.571, 9.467, 8.397], [11.407, 0.039, 9.665], [13.338, 12.087, 13.108], [6.197, 10.244, 12.725], [12.709, 11.043, 9.753], [12.268, 11.485, 2.434], [0.897, 13.783, 9.786], [4.284, 11.285, 9.937], [12.688, 7.319, 9.041], [11.224, 3.357, 8.571], [0.016, 8.6, 0.985], [7.008, 7.28, 10.003], [3.133, 13.009, 13.02]], "S": [[5.184, 6.28, 11.034], [8.987, 3.748, 8.694], [10.218, 0.341, 14.032], [2.56, 12.429, 8.857], [13.163, 9.73, 13.404], [9.67, 7.765, 14.017], [0.552, 10.218, 10.401]], "Sb": [[0.614, 3.888, 3.538], [9.413, 11.86, 4.99], [4.268, 1.417, 3.921], [6.549, 3.821, 11.411], [11.909, 0.934, 1.985], [8.511, 13.22, 1.051], [2.026, 10.097, 3.292], [11.21, 4.539, 1.058], [3.977, 5.4, 9.078], [14.047, 8.164, 5.646], [2.872, 1.494, 1.41], [9.602, 7.711, 3.552], [6.588, 3.122, 4.063], [9.546, 6.302, 7.337], [7.442, 6.774, 13.732], [0.341, 1.502, 6.558], [4.981, 6.587, 2.647], [4.515, 10.393, 5.951], [8.553, 10.272, 2.653], [5.914, 13.282, 3.486], [4.795, 2.521, 13.624], [7.188, 9.327, 6.687], [3.733, 0.111, 7.694], [1.426, 5.053, 10.545], [10.114, 8.477, 11.676]], "Se": [[11.427, 9.352, 8.695], [11.48, 12.29, 11.5], [1.567, 3.719, 5.998], [2.006, 13.857, 5.792], [9.582, 4.169, 13.252], [6.884, 1.62, 0.79], [10.493, 8.536, 5.805], [6.615, 6.953, 7.637], [8.924, 5.09, 5.133], [13.738, 12.902, 1.106], [6.156, 12.603, 9.32], [5.796, 12.749, 6.081], [2.108, 7.265, 11.965], [7.955, 1.472, 11.202], [2.144, 7.736, 4.486], [11.843, 12.549, 4.517], [0.757, 7.19, 8.13], [4.299, 0.514, 11.811], [9.964, 2.809, 2.654], [14.027, 6.235, 0.698], [3.33, 13.185, 1.143], [12.915, 9.189, 2.914], [8.503, 14.139, 3.918], [9.162, 6.332, 10.571], [7.311, 5.657, 1.851], [9.377, 13.929, 8.453], [12.162, 5.401, 7.616], [1.731, 1.683, 9.018], [10.372, 11.239, 0.93], [5.127, 3.073, 9.452], [7.639, 12.203, 12.807], [6.079, 8.835, 0.377], [3.866, 5.042, 0.797], [2.289, 9.254, 0.883], [1.859, 3.539, 12.606], [13.018, 2.734, 0.455], [3.907, 9.162, 8.885], [6.624, 1.989, 6.431], [13.217, 13.057, 8.437], [12.644, 5.231, 3.971], [4.606, 10.454, 3.326], [7.407, 9.509, 10.75], [3.807, 10.803, 12.255], [11.122, 2.042, 6.355], [12.516, 6.811, 11.383], [12.256, 2.155, 10.331], [7.108, 8.266, 4.347], [4.88, 5.011, 4.698], [14.082, 1.413, 3.717], [0.854, 13.608, 12.208], [0.533, 10.513, 6.509]]}}, "run_times": ["melt and quench on a learned NEP in LAMMPS, and an anneal on PET-MAD-S 1.6, 6 runs (98 to 102 atoms): 777 to 1,399 s each on 4 vCPUs (AMD EPYC, Intel Xeon).", "r²SCAN+rVV10 relaxation in VASP, 6 runs (98 to 102 atoms): 633 to 1,966 s each on 16 vCPUs (AMD EPYC).", "r²SCAN response to a field in VASP, 4 runs (98 to 102 atoms): 1,187 to 7,247 s each on 16 vCPUs (AMD EPYC, Intel Xeon).", "r²SCAN+rVV10 force constants in VASP, 4 runs (98 to 102 atoms): 376 to 816 s each on 16 vCPUs (AMD EPYC, Intel Xeon).", "r²SCAN+rVV10 elastic constants in VASP, 6 runs (98 to 102 atoms): 679 to 1,713 s each on 16 vCPUs (AMD EPYC, Intel Xeon).", "HSE06 levels in VASP, 4 runs (98 to 102 atoms): 154 to 292 s each on 16 vCPUs (AMD EPYC, Intel Xeon).", "r²SCAN optical spectrum in VASP, 4 runs (98 to 102 atoms): 424 to 905 s each on 16 vCPUs (AMD EPYC, Intel Xeon)."]}